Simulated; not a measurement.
{"formula": "K2CuIn3Se6", "space_group": "C2/c", "property": "the gap in a hybrid whose share of exact exchange follows the crystal's screening", "method": {"name": "a dielectric-dependent hybrid, starting from the crystal as relaxed in r²SCAN+rVV10", "program": "dft", "run_in": "DD-r²SCANH with spin–orbit coupling", "in_general": "DD-r²SCANH is r²SCAN with a share 1/ε∞ of exact exchange at every range. Elements beyond Ni bring spin–orbit coupling, except beside some lanthanides. Zero-point motion, narrowing wide gaps by up to 1 eV, is omitted. Allowing for both, over 39 solids (Riemelmoser et al., 2026, Nat. Commun. 17, 8323) its mean error was 0.1 eV for gaps under 4.5 eV and 0.4 above. HSE06 rivals it only below 2 eV. The DFT code gives the permittivity and the levels, and our own scripts find the band edges among them.", "caveats": ["This hybrid has no fitted number, but its authors chose r²SCAN as its base by agreement with measured band gaps, and this crystal may have been among those compared."]}, "structure": {"cell": {"a": 11.464, "b": 11.473, "c": 21.231, "beta": 97.87}, "sites": [["K", "8f", 0.0696, 0.1747, 0.0838], ["K", "8f", 0.1538, 0.451, 0.4162], ["Cu", "8f", 0.25, 0.1869, 0.75], ["In", "4e", 0, 0.0613, 0.25], ["In", "4e", 0, 0.5647, 0.25], ["In", "8f", 0.0346, 0.1869, 0.8859], ["In", "8f", 0.2154, 0.437, 0.6138], ["Se", "8f", 0.061, 0.3217, 0.5381], ["Se", "8f", 0.1037, 0.4218, 0.1794], ["Se", "8f", 0.1247, 0.0595, 0.68], ["Se", "8f", 0.1395, 0.2042, 0.3206], ["Se", "8f", 0.1602, 0.3145, 0.82], ["Se", "8f", 0.1686, 0.0521, 0.962]], "relaxed_in": "r²SCAN+rVV10", "starting_structure": "a measured one from the Crystallography Open Database"}, "values": {"band_gap_by_DD-r²SCANH_in_eV": 2.18, "excess_of_the_least_direct_gap_over_the_band_gap_by_DD-r²SCANH_in_eV": 0, "electronic_permittivity_by_r²SCAN": 5.77}, "notes_on_the_results": {"notes": ["The DFT code calculated the crystal as relaxed in r²SCAN+rVV10, with no atom moved, in the dielectric-dependent hybrid DD-r²SCANH, which here is r²SCAN with 17.3% exact exchange at every range.", "That share is the inverse of the electronic permittivity, which by perturbation theory in r²SCAN is 5.77, the mean of the principal values 5.01, 6.14 and 6.15.", "Band gap in DD-r²SCANH, with spin–orbit coupling: 2.18 eV, direct, at Γ. Without the coupling the band gap is 2.25 eV."]}, "run_times": {"this_calculation": ["r²SCAN DFPT permittivity and Born charges with their ground state (48 atoms, 18 k-points, further k-points of its own for the field's response): 10 min on 16 vCPUs (AMD EPYC).", "r²SCAN-based global hybrid single point (48 atoms, 4 k-points): 5.2 min on 32 vCPUs (AMD EPYC).", "r²SCAN+SOC single point with band energies (48 atoms, 9 k-points, with a search for the band edges over many further k-points): 68 s on 16 vCPUs (AMD EPYC).", "r²SCAN-based global hybrid+SOC single point (48 atoms, 4 k-points): 60 min on 32 vCPUs (AMD EPYC).", "Together these used 38 vCPU-hours."]}}